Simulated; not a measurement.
{"formula": "ScMnFe4", "space_group": "F-43m", "property": "orbital make-up of the electronic states", "method": {"name": "r²SCAN, with Löwdin's projections of the states", "program": "our DFT code", "known_error": "In our tests on 61 crystals, our DFT code and VASP agreed within 0.05 eV on a centre and 1 point on a share nine times in ten, but another choice of orbitals often changes a share by 10 to 60% of itself, and typically moves a centre by 0.1 eV, or by 0.3 for an early metal's d and 0.7 for a metal's p."}, "notes": ["Our DFT code projects the states on free atoms' orbitals, made orthogonal by Löwdin's method, and our own script averages over energy, so counts and shares are approximate.", "A shell's centre is the mean energy of the middle 80% of its filled states, over all its element's atoms, and its marks are the means around their 10% and 90% points. Its count includes its share of the bonds, so a formally empty shell has one too.", "Energies are from the Fermi level, and states are counted down to −12 eV, or −17 for Sc 3d. A shell may have gaps between its marks, so its centre is a mean and needn't be a level. Weight in a distant band can pull a mark far out, and the centre too.", "Densities of states are of both spins, and are converged to about 5%, except beside narrow peaks and in dips. Those at the Fermi level are averaged over about 0.1 eV, so beside a steep edge they take in its tail.", "The rest of the states lies in shells that aren't named, such as most elements' outer s, or in no orbital, as between the atoms. Most metals' empty p shells aren't projected on, so their neighbours' counts and shares take in part of that weight.", "The d shell of Sc is wide enough to take in part of the neighbours' states, so its weight in the filled states and at the Fermi level can be too high.", "The remaining notes are on the crystal's structure and ground state.", "r²SCAN puts the magnetic metals Cr, Fe and Co too low in energy beside many of their compounds, so one that has been made can seem unstable, most of all where that element is among its competing phases.", "r²SCAN can give a metal moments that are too large, or that the real one lacks, and can choose the wrong order."], "structure": {"cell": {"a": 6.95}, "sites": [["Sc", "4a", 0, 0, 0], ["Mn", "4c", 0.25, 0.25, 0.25], ["Fe", "16e", 0.6249, 0.6249, 0.6249]], "relaxed_in": "r²SCAN", "starting_structure": "a calculated one from the Alexandria database"}, "values": {"filled_shells": {"Sc 3d": {"electrons_per_atom": 2.0, "centre_eV": -1.56, "lower_mark_eV": -3.9, "upper_mark_eV": -0.2}, "Mn 3d": {"electrons_per_atom": 5.6, "centre_eV": -2.21, "lower_mark_eV": -3.7, "upper_mark_eV": -0.7}, "Fe 3d": {"electrons_per_atom": 6.8, "centre_eV": -2.02, "lower_mark_eV": -3.8, "upper_mark_eV": -0.5}}, "states_at_the_fermi_level_per_eV_per_atom": 1.28, "mean_states_per_eV_per_atom_in_ranges_from_the_fermi_level": {"−1.5 to 0 eV": 1.62, "−0.3 to 0 eV": 1.31, "0 to 0.3 eV": 0.87, "0 to 1.5 eV": 0.5}, "shares_at_the_fermi_level_percent": {"Fe 3d": 48, "Mn 3d": 18, "Sc 3d": 17, "the rest": 17}, "states_at_the_fermi_level_per_eV_per_atom_of_its_element": {"Sc 3d": 1.28, "Mn 3d": 1.42, "Fe 3d": 0.93}}, "ground_state": {"method": "r²SCAN", "program": "our DFT code", "energy_above_hull_meV_per_atom": 71, "magnetic_order": "ferrimagnetic"}, "notes_on_the_results": {"notes": ["Within 1.5 eV of the Fermi level the density of states, per eV and atom and averaged over about 0.1 eV, is highest (2.23) at −0.45 eV. It stays above half of that from −2.18 to +0.08 eV, which reaches beyond those 1.5 eV. Within 1.5 eV of the Fermi level it is lowest (0.19) at +0.45 eV."]}, "run_times": {"this_property": ["Our DFT code, r²SCAN single point with density of states (6 atoms, 9×9×9 k-mesh, 16×16×16 k-mesh for the density of states, spin-polarised): 61 s on 4 vCPUs (AMD EPYC)."]}}